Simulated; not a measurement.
{"formula": "Ta3Mo13", "space_group": "Amm2", "property": "plasma frequency and Fermi velocity", "method": {"name": "r²SCAN", "program": "The DFT code and BoltzTraP2 26.3.1", "known_error": "In our tests on 28 metals, its plasma frequencies missed the measured ones by 13% in the median and were mostly too high, most of all in the magnets Fe and FeSn, at 1.7 and 2.6 times the measured."}, "notes": ["BoltzTraP2 interpolated the bands from 13357 irreducible k-points. The sums over the Fermi surface are at 300 K, without spin–orbit coupling. The plasma frequency is Drude's, unscreened. All electrons are taken to have one mean free path λ, which isn't calculated. Correlations that make electrons heavier are left out."], "structure": {"cell": {"a": 6.354, "b": 8.971, "c": 8.997}, "sites": [["Ta", "2a", 0, 0, 0], ["Ta", "4c", 0.2519, 0, 0.2568], ["Mo", "2a", 0, 0, 0.508], ["Mo", "2b", 0.5, 0, 0.0025], ["Mo", "2b", 0.5, 0, 0.5082], ["Mo", "4c", 0.2516, 0, 0.7527], ["Mo", "4d", 0, 0.2478, 0.7547], ["Mo", "4e", 0.5, 0.2471, 0.755], ["Mo", "8f", 0.2514, 0.2489, 0.5046]], "relaxed_in": "r²SCAN", "starting_structure": "a calculated one from the Alexandria database"}, "values": {"plasma_frequency_eV": 6.5, "rms_fermi_velocity_1e5_m_per_s": 7.52, "resistivity_times_mean_free_path_1e-16_ohm_m2": 9.66, "lowest_plasma_frequency_eV": 6.45, "highest_plasma_frequency_eV": 6.54, "resistivity_times_mean_free_path_along_best_axis_1e-16_ohm_m2": 9.52, "resistivity_times_mean_free_path_along_worst_axis_1e-16_ohm_m2": 9.9}, "ground_state": {"method": "r²SCAN", "program": "dft", "energy_above_hull_meV_per_atom": 18, "magnetic_order": "none"}, "notes_on_the_results": {"notes": ["The plasma frequency is 6.54 eV along c, 6.52 along a and 6.45 along b, with a root mean square of 6.50. On their own k-mesh, these sums have 0.46 states per eV and atom at the Fermi level.", "The resistivity times λ is 9.52 × 10⁻¹⁶ Ω m² along c, 9.56 along a and 9.90 along b, with a harmonic mean of 9.66.", "The remaining notes are on the crystal's structure and ground state.", "Another structure of this formula, one from Alexandria in space group Amm2 too but with its atoms arranged differently, lies 8 meV per atom below the crystal."]}, "run_times": {"this_property": ["r²SCAN single point with band energies, 40 runs (16 atoms, 180 k-points): from 15 s (bands at 154 k-points) to 3.3 min (bands at 725 k-points) on 16 vCPUs, summing to 70 min.", "BoltzTraP2, band interpolation and Boltzmann transport, 5 runs (16 atoms, 15 bands): from 10 s (63 irreducible k-points) to 60 s (2,410 irreducible k-points) on 4 vCPUs (AMD EPYC), summing to 1.7 min.", "BoltzTraP2, band interpolation and Boltzmann transport, 2 runs (16 atoms, 15 bands): 2.6 min (6,525 irreducible k-points) and 11 min (13,357 irreducible k-points) on 32 vCPUs (Intel Xeon).", "Together these used 26 vCPU-hours."]}}